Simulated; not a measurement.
{"formula": "Ga7AlSb8", "space_group": "F-43m", "property": "point defect", "of": {"defect": "Mg on Ga's site", "site": ["Ga", "24g", 0.0002, 0.25, 0.25]}, "method": {"name": "HSE06 supercell at one k-point, with the atoms relaxed from where r²SCAN+rVV10 left them after a search in PBEsol, and corrected for its size, with r²SCAN+rVV10's changes of energy in a larger supercell of 128 atoms", "program": "VASP 6.6.1, with our DFT code for the band gap and the permittivities, and pydefect 0.10.1 for the correction", "known_error": "Only two deep acceptors' levels were checked, which were 0.06 and 0.13 eV deeper than measured; those tests had no larger supercell and no relaxation in the hybrid."}, "notes": ["Only the nearest neighbours are listed, so longer bonds may be left out. An element's sites are numbered in the order in which the structure lists them.", "A shallow level's depth isn't the hybrid's own, since the model takes its mass and permittivity from the study in r²SCAN.", "The remaining notes are on the crystal's structure and ground state.", "Without spin–orbit coupling, a narrow gap in r²SCAN+rVV10 of a compound of Sb, Te, Hg or Tl can be too wide as well as too narrow.", "With spin–orbit coupling a gap in r²SCAN+rVV10 is usually too narrow, so it needn't be nearer the real one than the gap without."], "caution": "Some of these results are doubtful; see the notes after them.", "structure": {"cell": {"a": 12.222}, "sites": [["Ga", "4a", 0, 0, 0], ["Ga", "24g", 0.0002, 0.25, 0.25], ["Al", "4b", 0.5, 0.5, 0.5], ["Sb", "16e", 0.3746, 0.3746, 0.3746], ["Sb", "16e", 0.875, 0.875, 0.875]], "relaxed_in": "r²SCAN+rVV10", "starting_structure": "an ordered model of a disordered alloy, made by putting other elements into a structure from the Materials Project or the Crystallography Open Database and relaxing it with the learned potential PET-OMat"}, "values": {"host_band_gap_eV": 0.93, "stable_charges": [0, -1], "transition_levels": [{"charges": "0/-1", "above_valence_band_eV": 0.02, "below_conduction_band_eV": 0.91, "kind": "shallow acceptor"}]}, "ground_state": {"method": "r²SCAN+rVV10", "program": "our DFT code", "energy_above_hull_meV_per_atom": 1, "magnetic_order": "none"}, "notes_on_the_results": {"notes": ["Charges from +1 to −1 were calculated, in a supercell of 64 atoms whose images lie 12.2 Å apart. There, at one mean-value k-point, away from Γ, VASP relaxed 19 defect structures with PBEsol, and then, with r²SCAN+rVV10, the best at each charge that the defect held. A relaxation stops, often at its first step in the second functional, once it is predicted to gain under 4 meV more in the first or 8 meV in the second, and that gain is counted. One that runs out of steps may have up to 50 meV left. The size correction (after Kumagai and Oba) uses a static permittivity of 15.6. Each of two sites of Ga had its own search through the charges. The numbers here are for the site Ga2, on which the defect costs least in r²SCAN+rVV10, to within 0.05 eV, at a charge of −1.", "VASP then relaxed the perfect cell and two of the defect's structures in HSE06, on the same lattice but without dispersion forces. The perfect cell's atoms hardly moved. The valence-band top is the perfect cell's highest level, moved by r²SCAN's step from its k-point to the true top, and the gap of 0.9 eV is HSE06's by our DFT code. These values leave out spin–orbit coupling, which narrows the ground state's gap by 0.21 eV.", "With r²SCAN+rVV10, VASP also relaxed the states that are stable or nearly so in a larger supercell, of 128 atoms whose images lie 17.3 Å apart, and corrected them likewise. That changed their energies by +0.04 eV at −1. HSE06 wasn't run in that cell, and its energies at those charges are given the same changes.", "As the Fermi level rises through the gap, the defect's charge goes from 0 to −1. (0/−1) is shallow: no deeper state of its hole was found, and a hydrogen-like model with a calculated band mass of 0.34 free-electron masses binds it by roughly 0.019 eV. No positive state was found to be stable in the gap.", "Counting from the valence-band top, the study from r²SCAN+rVV10's energies, in the same gap, has (0/−1) shallow, about 0.019 eV from the valence-band top by a hydrogen-like model.", "At a charge of −1, it has 4 Sb at 2.72 Å, where Ga had 4 Sb at 2.64 Å.", "In HSE06 some of the charge is in a band at a charge of 0, so that state is left out.", "The defect's own relaxation in HSE06 gained 0.00 eV at −1.", "The levels on the other site are only for information, and are from r²SCAN+rVV10's energies in the first supercell, counted from HSE06's valence-band top. On Ga1 it costs 0.02 eV more in mid-gap, and has (0/−1) shallow, about 0.019 eV from the valence-band top by a hydrogen-like model.", "These further numbers aren't settled. A state at a charge of 0 isn't counted, since some of the charge is in a band. If it is counted, then by HSE06's own states, at 0 and −1, (0/−1) lies 0.05 eV above the valence-band top. The energy of so spread a hole depends on the cell. At its one k-point, the perfect crystal's highest filled level lies 0.22 eV below the valence-band top, and the hole gains up to 0.07 eV by exchange with itself."]}, "run_times": {"this_property": ["Our DFT code, r²SCAN single point, 2 runs (16 atoms): 11 s (3×3×3 k-mesh) and 19 s (5×5×5 k-mesh) on 4 vCPUs (AMD EPYC).", "Our DFT code, r²SCAN single point with band energies (16 atoms, 4×4×4 k-mesh, bands at 32 k-points): 13 s on 16 vCPUs (AMD EPYC).", "Our DFT code, r²SCAN single point with band energies, 3 runs (16 atoms, 4×4×4 k-mesh): from 15 s (bands at 4 k-points) to 25 s (bands at 11 k-points) on 4 vCPUs (AMD EPYC), summing to 61 s.", "Our DFT code, HSE06 single point with band energies (16 atoms, 4×4×4 k-mesh, bands at 1 k-point): 1.8 min on 16 vCPUs (AMD EPYC).", "Our DFT code, r²SCAN DFPT Γ-point phonons, permittivity and Born charges with their ground state (16 atoms, 5×5×5 k-mesh, further k-points of its own for the field's response): 2.7 min on 16 vCPUs (AMD EPYC).", "pydefect, finite-size charge corrections, 19 runs: 2 to 3 s each on 4 vCPUs, summing to 51 s.", "Its runs, timed or not, include those on the perfect crystal, and the semilocal search for the defect's structures."]}}